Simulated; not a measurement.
{"formula": "Mg(OH)2", "space_group": "P-3m1", "property": "the electronic and static permittivities, Born charges and optical vibrations at Γ", "method": {"name": "the dielectric response, starting from the crystal as relaxed in RPBE", "program": "our DFT code", "run_in": "RPBE", "as_run": ["Our DFT code calculated the response to a field and the vibrations at Γ by perturbation theory in RPBE, for the relaxed crystal."], "by_quantity": ["birefringence: RPBE, of the electrons alone, at long wavelengths; in size", "refractive index: RPBE, of the electrons alone, at long wavelengths"], "in_general": "Perturbation theory gives the electronic permittivity and, except in most magnets, the Born charges. Where it can't take the ground state's functional, another stands in. Harmonic vibrations give the ions' part. Against measurements, r²SCAN's electronic permittivity was typically 5% off (HSE06's 2%), at worst 31% high or 66% low, and the top frequency 3%. Across 120 crystals, r²SCAN's static permittivity was typically 4% off below 20, and 21% above. Our DFT code gives the electrons' response and force constants. A repeat uses VASP. Our own scripts take slopes where runs give only forces or Berry phases, impose symmetry and sum rules, find the modes, and apply Gonze and Lee's formulas."}, "notes": ["Our DFT code calculated the response to a field and the vibrations at Γ by perturbation theory in RPBE, for the relaxed crystal."], "caution": "Some of these results are doubtful; see the notes after them.", "values": {"electronic_permittivity": 2.23, "static_permittivity": 5.1, "refractive_index": 1.492, "birefringence": 0.036, "lowest_optical_vibration_at_Γ_in_cm⁻¹": 250, "highest_vibration_at_Γ_without_the_longitudinal_shift_in_cm⁻¹": 3792, "highest_vibration_at_Γ_with_the_longitudinal_shift_in_cm⁻¹": 3794}, "structure": {"cell": {"a": 3.235, "c": 5.984}, "sites": [["Mg", "1a", 0, 0, 0], ["O", "2d", "1/3", "2/3", 0.1743], ["H", "2d", "1/3", "2/3", 0.3354]], "relaxed_in": "RPBE", "starting_structure": "a measured one from the Crystallography Open Database"}, "notes_on_the_results": {"notes": ["Electronic permittivity ε∞, with the ions held: 2.26 in the plane of a and b and 2.15 along c, with a mean of 2.23. Well below the gap and above the vibrations, the mean gives a refractive index of 1.492, and the birefringence is 0.036, with the lower index for a field along c.", "Born charges in e, as means over directions: Mg +1.93 (principal values +1.60, +2.10 and +2.10), O −1.21 (principal values −1.39, −1.39 and −0.87), H +0.25.", "Static permittivity, with the ions free and the cell held: 6.19 in the plane of a and b and 2.83 along c, with a mean of 5.07. Of the 2.84 that the ions add to the mean, 1.35 comes from the vibration at 326 cm⁻¹ (kinetic energy 58% Mg and 35% O) and 1.26 from that at 443 cm⁻¹ (89% H). The polar vibrations' mean frequency, weighted by what each adds and taken over inverse squares, is 376 cm⁻¹.", "Optical vibrations at Γ, without the longitudinal shift, in cm⁻¹: 250 (×2), 326* (×2), 422, 443* (×2), 495*, 514 (×2), 3787, 3792*. Those marked * are infrared-active. The lowest one's kinetic energy is 98% O, and the highest one's 94% H. With the field that a long polar wave brings, the highest frequency in any direction is 3794 cm⁻¹."], "on_the_method": {"caveats": ["Its layers, chains or molecules are all but unbound in this functional, so its volume probably depends on where the relaxation stopped."]}}, "run_times": {"this_calculation": ["Our DFT code, RPBE DFPT Γ-point phonons, permittivity and Born charges with their ground state (5 atoms, 196 k-points, 256-point k-mesh for the field's response in a reduced basis): 19 s on 4 vCPUs (Intel Xeon)."]}}